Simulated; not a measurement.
{"formula": "Na4MoO2N2", "space_group": "P-1", "property": "refractive index and optical absorption", "method": {"name": "r²SCAN by independent particles, moved to HSE06's gap, without excitons, local fields, phonons or spin–orbit coupling", "program": "dft", "known_error": "In our tests on 54 crystals with direct gaps over 1.2 eV, it missed the refractive index measured below the gap by 3% on average, while Abbe numbers were about a quarter too high, and absorption near the edge was often only half the measured."}, "notes": ["The onsets share the error of HSE06's gap. In our tests on 25 oxides of early transition metals to which it gave 2 to 4 eV, HSE06 missed the measured gap, mostly an edge of absorption, by 0.4 eV on average, and was usually too wide.", "The remaining notes are on the crystal's structure and ground state.", "The gap in r²SCAN is typically 20 to 30% too narrow, by our tests."], "structure": {"cell": {"a": 5.844, "b": 5.868, "c": 8.808, "alpha": 82.9, "beta": 71.77, "gamma": 68.94}, "sites": [["Na", "2i", 0.0205, 0.2612, 0.4422], ["Na", "2i", 0.1102, 0.7226, 0.1832], ["Na", "2i", 0.2591, 0.2384, 0.0165], ["Na", "2i", 0.445, 0.2418, 0.5988], ["Mo", "2i", 0.3413, 0.7199, 0.7626], ["O", "2i", 0.1407, 0.5162, 0.8141], ["O", "2i", 0.3477, 0.8434, 0.9468], ["N", "2i", 0.2054, 0.9622, 0.6376], ["N", "2i", 0.3446, 0.4559, 0.3535]], "relaxed_in": "r²SCAN", "starting_structure": "a calculated one from the Materials Project"}, "values": {"refractive_index_at_long_wavelengths": 1.91, "electronic_permittivity": 3.64, "refractive_index_at_589_nm": 1.97, "refractive_index_at_589_nm_by_polarisation": {"at 34° from b": 1.82, "at 31° from c": 1.96, "at 52° from a": 2.12}, "birefringence_at_long_wavelengths": 0.253, "birefringence_at_589_nm": 0.299, "abbe_number": 19, "onset_of_direct_absorption_at_1_per_μm_eV": 3.67, "onset_above_band_gap_eV": 0.18, "onset_of_direct_absorption_at_10_per_μm_eV": 4.05, "direct_absorption_at_589_nm_per_μm": 0, "efficiency_of_an_ideal_solar_cell_0.5_μm_thick_by_direct_absorption_percent": 0.7}, "ground_state": {"method": "r²SCAN", "program": "dft", "energy_above_hull_meV_per_atom": 0, "magnetic_order": "none"}, "notes_on_the_results": {"notes": ["Every transition is moved up by 0.79 eV, which makes the least direct gap 3.56 eV, as in HSE06. The band gap in HSE06 is 3.49 eV, and without phonons nothing is absorbed between the two.", "The transition across r²SCAN's least direct gap, at Γ, is forbidden or nearly so: its Kane energy 2|p|²/m is under 0.01 eV. The first transition at that point whose mean Kane energy is 1 eV or more lies 1.99 eV higher.", "Some polarisation reaches 1 per μm at 3.63 eV, and at 4.33 eV all of them do, a spread of 0.70 eV. The first polarisation lies at 55° from a and the last at 34° from b, 90° apart.", "Up to 11 eV, the mean ε₂, smoothed, has peaks of 4.8 at 5.7 eV, 5.2 at 6.8 eV and 5.1 at 8.3 eV."]}, "run_times": {"this_property": ["HSE06 single point with band energies (18 atoms, 40 k-points, bands at 4 k-points): 18 s on 16 vCPUs (AMD EPYC).", "r²SCAN single point with independent-particle optics, 2 runs (18 atoms, 75 k-points): 12 s (1 k-point for the optics, 40 empty bands) and 2.9 min (67 empty bands) on 16 vCPUs (AMD EPYC).", "Together these used 55 vCPU-minutes."]}}